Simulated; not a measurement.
{"formula": "Cu6OF11", "space_group": "P1", "property": "refractive index and optical absorption", "method": {"name": "r²SCAN by independent particles, moved to HSE06's gap, without excitons, local fields, phonons or spin–orbit coupling", "program": "dft", "known_error": "We have no test on magnets, and in our tests on 54 other crystals with direct gaps over 1.2 eV, it missed the refractive index measured below the gap by 3% on average."}, "notes": ["HSE06 can hold up moments and open a false gap in a compound of more than divalent copper that is really a metal.", "The onsets share the error of HSE06's gap. In our tests on nine magnetic oxides of copper, HSE06's gap was always wider than the measured one, by 1.4 eV on average.", "The remaining notes are on the crystal's structure and ground state.", "r²SCAN can choose the wrong magnetic order, or give one to a crystal that really has none."], "caution": "Some of these results are doubtful; see the notes after them.", "values": {"refractive_index_at_long_wavelengths": 2.02, "electronic_permittivity": 4.08, "refractive_index_at_589_nm": 2.52, "refractive_index_at_589_nm_by_polarisation": {"at 35° from c": 2.32, "at 57° from c": 2.51, "at 29° from a": 2.73}, "birefringence_at_long_wavelengths": 0.113, "birefringence_at_589_nm": 0.411, "abbe_number": null, "onset_of_direct_absorption_at_1_per_μm_eV": 2.13, "onset_above_band_gap_eV": 0.15, "onset_of_direct_absorption_at_10_per_μm_eV": 2.37, "direct_absorption_at_589_nm_per_μm": 0, "efficiency_of_an_ideal_solar_cell_0.5_μm_thick_by_direct_absorption_percent": 18.2}, "structure": {"cell": {"a": 5.538, "b": 5.896, "c": 6.949, "alpha": 76.39, "beta": 72.77, "gamma": 69.45}, "sites": [["Cu", "1a", 0, 0, 0], ["Cu", "1a", 0.0057, 0.0065, 0.5204], ["Cu", "1a", 0.3135, 0.3122, 0.6797], ["Cu", "1a", 0.3307, 0.3353, 0.1787], ["Cu", "1a", 0.6593, 0.6623, 0.8432], ["Cu", "1a", 0.6645, 0.668, 0.3471], ["O", "1a", 0.1118, 0.0803, 0.7198], ["F", "1a", 0.0163, 0.6051, 0.6823], ["F", "1a", 0.2363, 0.2649, 0.967], ["F", "1a", 0.3085, 0.7146, 0.0091], ["F", "1a", 0.3614, 0.9485, 0.3511], ["F", "1a", 0.4238, 0.4008, 0.3946], ["F", "1a", 0.5566, 0.5715, 0.6385], ["F", "1a", 0.6448, 0.0518, 0.6745], ["F", "1a", 0.6865, 0.2793, 0.0229], ["F", "1a", 0.7583, 0.7442, 0.0536], ["F", "1a", 0.9114, 0.927, 0.3027], ["F", "1a", 0.9723, 0.392, 0.3345]], "relaxed_in": "r²SCAN", "starting_structure": "a calculated one from the Materials Project"}, "ground_state": {"method": "r²SCAN", "program": "dft", "energy_above_hull_meV_per_atom": 42, "magnetic_order": "antiferromagnetic"}, "notes_on_the_results": {"notes": ["Every transition is moved up by 1.70 eV, which makes the least direct gap 2.12 eV, as in HSE06. The band gap in HSE06 is 1.98 eV, and without phonons nothing is absorbed between the two. The calculated cell, of 36 atoms, is nearly 6 copies of a smaller one, whose bands it folds together, so the least direct gap here may be an indirect gap of that smaller cell.", "The transition across r²SCAN's least direct gap is forbidden or nearly so: its Kane energy 2|p|²/m is under 0.01 eV. No transition at that point up to 3.0 eV higher has a mean Kane energy of 1 eV.", "The polarisations' onsets lie close together: their spread, from where one reaches 1 per μm to where all do, is 0.06 eV.", "Up to 9 eV, the mean ε₂, smoothed by 0.1 eV, has peaks of 3.7 at 2.5 eV, 3.7 at 3.2 eV, 3.1 at 4.3 eV and 1.4 at 7.6 eV.", "The mean index doesn't rise from 656 nm to 486, where it is 2.30 and 2.28, so it has no Abbe number.", "Sunlight (AM1.5G) offers 15.0 mA/cm² above the band gap of 1.98 eV, of which a film 500 nm thick on a mirror, with no reflection at its front, absorbs 11.8 by direct transitions. With only the radiative loss of a perfect absorber with that gap, a film's efficiency would be 18.2%. That is as uncertain as the absorption near the edge.", "The shift exceeds the gap that it corrects, so the strength of the absorption near the edge is uncertain. Where that absorption is strong, the index is uncertain too, even at long wavelengths. In a magnet one shift for all transitions is crude, and those within an ion's own shell, which colour many such crystals, are missing.", "The remaining notes are on the crystal's structure and ground state.", "Against the structure on which the magnetic orders were first compared, the lowest one's relaxation shifts atoms by up to 0.15 Å.", "Without a U, the gap in r²SCAN of a compound with moments on an open d shell can be several times too narrow."]}, "run_times": {"this_property": ["HSE06 single point with band energies (36 atoms, 24 k-points, bands at 5 k-points, spin-polarised): 2.0 min on 32 vCPUs (AMD EPYC).", "r²SCAN single point with independent-particle optics (36 atoms, 120 k-points, 291 bands, k·p interpolation between the k-points, spin-polarised): 4.2 min on 16 vCPUs (AMD EPYC).", "r²SCAN single point with independent-particle optics (36 atoms, 120 k-points, 1 k-point for the optics, 41 empty bands, spin-polarised): 6.6 min on 16 vCPUs (AMD EPYC).", "Together these used 4.0 vCPU-hours."]}}